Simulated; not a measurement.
{"material": "amorphous SiO₂/largely crystalline HfO₂ with an oxide layer of 75% Pr and 25% Sc", "family": "dipole layers between amorphous silica and largely crystalline hafnia", "design": {"dopant": "Pr", "codopant": "Sc", "share": 25}, "added_cations_1e14_per_cm2": {"Pr": 5.44, "Sc": 1.81}, "method": "Learned potentials made this structure. NEP89 quenched the two films, and PET-MAD relaxed them, and then, with every mass set to 25 u, melted the middle of the stack at 5000 K, held it at 3200 K for 4.5 ps, cooled it to 1400 K in 9 ps and then to 100 K, and relaxed it. r²SCAN in our DFT code at 500 eV (PAW, Γ point, dipole correction) then relaxed it for up to 12 steps, towards 0.12 eV/Å. Atoms tagged 0 stayed where the potentials put them, and those tagged 2 moved as one body. The undoped stacks' and crystalline oxides' values were calculated beforehand in our DFT code, with the same PAW files. A threshold shift is the vacuum step of a blank, which is the same stack with a layer of HfO₂, less this stack's. The learned potential is poor for open 4f shells, so it melted La in place of Pr, and only the DFT relaxation tells the two apart. There Pr is trivalent, with its 4f electrons held in the core, so their levels are left out of the gap.", "check_against_measurements": "This method missed its check: for six elements, differences between mean shifts were 0.32 V off, where 0.25 was allowed and predicting no change gives 0.44. That supports a large change's direction, and not its size. The other quantities are unchecked. No measured shift was compared for Pr. Measured with Sc alone, in other stacks: −0.05 V for a whole film of its oxide, with fixed charge taken out (Adachi et al., ECS Transactions 11(4), 157, 2007).", "limits": "There is no silicon channel, gate metal or fixed charge, and the layer was put at the interface by hand. The potentials have no explicit long-range electrostatics. PET-MAD's energies favour large dipoles more than r²SCAN's do, so it probably exaggerates differences between layers. The slab's free faces can set its gap. The melt's height is fixed by an assumed volume for each oxide, which the added thickness mostly repeats.", "note": "This is one small glass. Its step scatters from glass to glass by 0.6 to 1.2 V, depending on the layer, so only the mean of many is a prediction. A state's shares are as our DFT code divides it among the atoms, and another division would give other shares.", "caution": "Some of these results are doubtful; see the notes after them.", "zero_of_the_shifts": "The blank only adds HfO₂ to HfO₂, which should shift nothing, yet its vacuum step lies 0.26 ± 0.05 V from that of the stack with no layer, for an unknown cause. So the zero of these shifts is unsure by about that much, and those from the blank were mostly more negative than the measured ones.", "threshold_shift_of_all_cells_V": {"mean": -0.651, "standard_error": 0.072, "cells": 128, "mean_from_the_stack_with_no_layer": -0.387}, "r2SCAN": {"vacuum_step_hafnia_less_silica_eV": -0.679, "slab_gap_eV": 4.057, "highest_filled_state_shares": {"O": 0.95, "Si": 0.0, "Hf": 0.05, "Pr": 0.0, "Sc": 0.0}, "lowest_empty_state_shares": {"O": 0.57, "Si": 0.03, "Hf": 0.07, "Pr": 0.29, "Sc": 0.04}, "threshold_shift_V": -1.151, "largest_force_left_eV_per_angstrom": 0.104, "dopants": {"Pr": {"effective_coordination_number": 5.03, "oxygen_bond_angstrom": 2.397, "share_of_its_oxygens_on_Si": 0.39, "share_of_its_oxygens_on_Hf": 0.52}, "Sc": {"effective_coordination_number": 4.64, "oxygen_bond_angstrom": 2.03, "share_of_its_oxygens_on_Si": 0.1, "share_of_its_oxygens_on_Hf": 0.7}}, "Si_O_Si_bridges": 44, "oxygens_on_one_Si": 8, "O_O_bonds": 0}, "structure_from_the_learned_potentials": {"cell_angstrom": [10.5, 10.5, 29.0], "elements": "O O Si O O Si O O O O Si Si O Si O O Si Si Si O Si O O O Si Si O O O O Si Si O O O O Si O O O O O Si O Si Si O Si O O O O Si O O O O O O O O Si O Si Si Si O O Si O O O O O Hf O O O O O O Hf Hf Hf Hf O Hf Hf O O O O O O O Hf O Hf O O O O O O Hf O Hf Hf O O Hf O Hf O O O O O Hf Hf Hf O O Hf O O O Hf O O O Hf Hf O O Hf O O O O Hf Hf O O Pr O Sc Pr Pr O Pr Sc Pr O O O O O O O O Pr O O", "tags": "10011100110111100111001010010100011010000001010000110001011001111111010121122121211112211111222221211221122211222122111111112222111221221211222211111111111111111111", "positions_angstrom": [[9.921, 5.177, 10.738], [4.109, 6.675, 7.327], [1.584, 4.051, 7.85], [2.811, 0.342, 12.262], [8.868, 3.469, 12.346], [1.03, 5.349, 10.516], [2.352, 7.379, 5.574], [8.678, 5.124, 7.467], [0.997, 2.159, 11.705], [8.761, 3.24, 9.521], [1.629, 8.667, 6.294], [8.679, 4.088, 10.9], [2.963, 8.236, 15.559], [1.377, 8.371, 9.493], [9.569, 10.422, 12.301], [1.655, 8.47, 7.921], [7.398, 9.168, 8.383], [2.525, 9.284, 11.903], [6.423, 10.118, 10.91], [3.439, 2.888, 12.293], [3.836, 0.393, 6.152], [2.869, 3.189, 7.382], [1.263, 6.833, 9.949], [0.127, 3.354, 7.686], [3.423, 4.53, 12.239], [7.943, 5.652, 6.103], [7.91, 9.407, 5.283], [0.05, 9.15, 10.06], [6.96, 10.434, 7.463], [2.622, 9.044, 10.299], [5.672, 6.67, 7.747], [6.789, 10.482, 5.842], [5.194, 10.15, 5.602], [3.007, 1.646, 9.965], [5.924, 8.83, 11.804], [5.534, 3.272, 6.508], [10.159, 9.028, 11.651], [0.074, 8.82, 5.806], [6.182, 8.06, 8.443], [6.534, 6.389, 6.416], [7.602, 4.289, 5.231], [2.514, 9.981, 5.9], [3.943, 3.288, 6.153], [5.282, 0.332, 10.038], [9.007, 8.393, 6.009], [5.017, 8.846, 13.212], [3.984, 0.674, 7.758], [2.973, 6.073, 6.321], [8.116, 2.613, 7.134], [3.692, 1.853, 5.398], [8.366, 1.256, 14.19], [1.686, 4.325, 9.447], [9.042, 3.619, 7.982], [3.614, 4.779, 5.499], [7.008, 1.477, 5.198], [4.524, 4.898, 11.052], [8.846, 6.849, 5.456], [1.917, 5.117, 11.878], [7.088, 4.619, 10.858], [8.65, 8.45, 7.608], [5.913, 5.393, 8.715], [4.409, 1.427, 9.196], [7.076, 0.582, 12.016], [8.154, 0.056, 13.126], [2.517, 1.778, 11.507], [5.673, 4.386, 9.987], [9.196, 7.807, 11.961], [5.265, 2.878, 9.397], [7.038, 2.917, 5.968], [7.612, 9.621, 9.907], [1.665, 5.462, 7.072], [4.944, 10.198, 14.051], [0.485, 5.952, 23.796], [5.38, 2.082, 16.284], [2.71, 4.247, 19.602], [8.126, 7.693, 21.787], [5.405, 0.698, 21.982], [1.98, 2.327, 15.774], [8.17, 2.441, 23.741], [3.996, 9.458, 20.157], [0.48, 2.452, 23.801], [5.357, 9.403, 18.649], [2.645, 7.73, 19.651], [0.086, 6.054, 18.404], [5.365, 5.911, 18.428], [0.478, 9.454, 23.802], [6.878, 4.192, 23.368], [7.899, 7.625, 19.67], [1.546, 5.958, 19.864], [3.916, 0.689, 18.176], [10.277, 5.95, 16.261], [6.823, 5.839, 19.85], [8.126, 4.19, 21.783], [8.17, 9.438, 23.747], [5.405, 4.197, 21.978], [1.628, 7.703, 23.373], [0.155, 0.7, 21.985], [2.523, 0.782, 19.638], [2.875, 7.709, 21.786], [3.979, 2.385, 20.126], [6.88, 4.434, 17.602], [8.125, 0.689, 21.789], [5.405, 7.7, 21.98], [6.753, 2.594, 19.715], [5.256, 2.34, 18.401], [0.153, 7.702, 21.986], [4.29, 2.448, 22.268], [6.876, 7.693, 23.372], [1.315, 7.744, 17.988], [4.572, 5.894, 16.391], [1.626, 0.702, 23.376], [8.175, 5.937, 23.742], [9.541, 2.447, 22.27], [6.854, 9.376, 19.993], [5.729, 2.446, 23.796], [2.921, 9.454, 23.746], [4.071, 5.97, 20.079], [1.653, 4.6, 17.669], [8.077, 4.134, 19.635], [0.027, 9.438, 18.457], [0.784, 2.669, 17.292], [1.198, 0.578, 17.812], [4.062, 7.734, 18.198], [8.036, 0.723, 19.674], [2.876, 4.2, 21.782], [2.926, 5.952, 23.737], [2.923, 2.455, 23.744], [9.543, 5.946, 22.27], [5.362, 9.634, 16.589], [7.805, 9.252, 14.017], [9.326, 5.973, 20.117], [9.539, 9.449, 22.273], [6.874, 0.692, 23.373], [9.368, 9.533, 20.14], [5.732, 5.946, 23.792], [4.293, 5.949, 22.264], [9.543, 4.238, 18.22], [0.155, 4.197, 21.984], [9.216, 2.37, 20.15], [1.504, 9.491, 19.871], [1.63, 4.2, 23.371], [4.288, 9.45, 22.271], [5.728, 9.445, 23.799], [2.876, 0.706, 21.789], [5.478, 4.189, 15.219], [3.743, 5.016, 13.744], [8.732, 4.637, 16.324], [7.622, 6.898, 13.17], [2.076, 6.203, 15.66], [5.587, 7.586, 14.094], [10.338, 2.389, 13.61], [4.808, 7.842, 15.989], [7.306, 0.338, 16.081], [1.552, 2.579, 19.33], [4.259, 4.115, 18.271], [3.565, 8.356, 12.68], [9.296, 7.736, 18.217], [7.524, 5.163, 14.771], [9.766, 2.955, 15.948], [9.001, 0.236, 17.869], [6.507, 7.664, 18.06], [3.432, 0.428, 15.749], [6.498, 0.646, 18.29], [1.072, 8.836, 12.454]]}, "structure_after_r2SCAN": {"cell_angstrom": [10.5, 10.5, 29.0], "elements": "O O Si O O Si O O O O Si Si O Si O O Si Si Si O Si O O O Si Si O O O O Si Si O O O O Si O O O O O Si O Si Si O Si O O O O Si O O O O O O O O Si O Si Si Si O O Si O O O O O Hf O O O O O O Hf Hf Hf Hf O Hf Hf O O O O O O O Hf O Hf O O O O O O Hf O Hf Hf O O Hf O Hf O O O O O Hf Hf Hf O O Hf O O O Hf O O O Hf Hf O O Hf O O O O Hf Hf O O Pr O Sc Pr Pr O Pr Sc Pr O O O O O O O O Pr O O", "tags": "10011100110111100111001010010100011010000001010000110001011001111111010121122121211112211111222221211221122211222122111111112222111221221211222211111111111111111111", "positions_angstrom": [[9.924, 5.195, 10.651], [4.109, 6.675, 7.327], [1.584, 4.051, 7.85], [2.666, 0.399, 12.265], [8.932, 3.534, 12.356], [1.031, 5.371, 10.488], [2.352, 7.379, 5.574], [8.678, 5.124, 7.467], [0.957, 2.267, 11.537], [8.744, 3.237, 9.517], [1.629, 8.667, 6.294], [8.711, 4.091, 10.897], [2.98, 8.329, 15.396], [1.369, 8.392, 9.48], [9.561, 10.4, 12.223], [1.655, 8.47, 7.921], [7.398, 9.168, 8.383], [2.473, 9.337, 11.855], [6.428, 10.129, 10.854], [3.414, 2.901, 12.229], [3.836, 0.393, 6.152], [2.869, 3.189, 7.382], [1.291, 6.859, 9.947], [0.127, 3.354, 7.686], [3.397, 4.537, 12.199], [7.943, 5.652, 6.103], [7.91, 9.407, 5.283], [0.024, 9.157, 9.997], [6.96, 10.434, 7.463], [2.594, 9.127, 10.254], [5.672, 6.67, 7.747], [6.789, 10.482, 5.842], [5.194, 10.15, 5.602], [3.005, 1.64, 9.931], [5.931, 8.813, 11.698], [5.534, 3.272, 6.508], [10.13, 8.992, 11.578], [0.074, 8.82, 5.806], [6.182, 8.06, 8.443], [6.534, 6.389, 6.416], [7.602, 4.289, 5.231], [2.514, 9.981, 5.9], [3.943, 3.288, 6.153], [5.279, 0.331, 10.001], [9.007, 8.393, 6.009], [5.009, 8.882, 13.092], [3.984, 0.674, 7.758], [2.973, 6.073, 6.321], [8.116, 2.613, 7.134], [3.692, 1.853, 5.398], [8.36, 1.205, 14.1], [1.716, 4.35, 9.433], [9.042, 3.619, 7.982], [3.614, 4.779, 5.499], [7.008, 1.477, 5.198], [4.534, 4.917, 11.049], [8.846, 6.849, 5.456], [1.909, 5.152, 11.853], [7.103, 4.628, 10.859], [8.65, 8.45, 7.608], [5.913, 5.393, 8.715], [4.412, 1.439, 9.184], [7.067, 0.595, 11.957], [8.142, 0.02, 13.039], [2.459, 1.824, 11.441], [5.683, 4.391, 9.99], [9.185, 7.765, 11.855], [5.269, 2.887, 9.394], [7.038, 2.917, 5.968], [7.64, 9.644, 9.885], [1.665, 5.462, 7.072], [4.98, 10.269, 13.867], [0.443, 5.846, 23.552], [5.37, 2.004, 16.093], [2.682, 4.142, 19.353], [8.083, 7.587, 21.544], [5.363, 0.592, 21.739], [1.749, 2.117, 15.442], [8.127, 2.336, 23.498], [3.937, 9.372, 19.929], [0.438, 2.346, 23.557], [5.324, 9.305, 18.463], [2.608, 7.628, 19.42], [0.063, 5.952, 18.171], [5.342, 5.819, 18.231], [0.436, 9.349, 23.559], [6.835, 4.087, 23.125], [7.871, 7.527, 19.433], [1.515, 5.845, 19.616], [3.838, 0.573, 17.936], [10.285, 5.874, 16.014], [6.792, 5.749, 19.649], [8.083, 4.085, 21.54], [8.127, 9.332, 23.504], [5.362, 4.092, 21.735], [1.585, 7.597, 23.13], [0.112, 0.594, 21.741], [2.443, 0.676, 19.403], [2.833, 7.603, 21.543], [3.922, 2.267, 19.891], [6.878, 4.458, 17.338], [8.083, 0.584, 21.545], [5.362, 7.595, 21.737], [6.714, 2.551, 19.442], [5.181, 2.208, 18.204], [0.11, 7.597, 21.743], [4.247, 2.342, 22.024], [6.834, 7.587, 23.128], [1.307, 7.622, 17.727], [4.48, 5.837, 16.23], [1.583, 0.597, 23.133], [8.132, 5.831, 23.498], [9.498, 2.341, 22.027], [6.817, 9.262, 19.789], [5.686, 2.34, 23.552], [2.878, 9.348, 23.503], [4.031, 5.862, 19.849], [1.648, 4.481, 17.402], [8.052, 4.055, 19.392], [-0.017, 9.328, 18.198], [0.704, 2.585, 17.055], [1.118, 0.495, 17.608], [4.04, 7.646, 18.001], [8.012, 0.626, 19.438], [2.834, 4.095, 21.539], [2.884, 5.847, 23.494], [2.881, 2.35, 23.501], [9.5, 5.841, 22.026], [5.336, 9.555, 16.402], [7.776, 9.21, 13.907], [9.299, 5.879, 19.875], [9.496, 9.344, 22.03], [6.832, 0.587, 23.13], [9.332, 9.435, 19.884], [5.69, 5.84, 23.549], [4.25, 5.844, 22.021], [9.528, 4.155, 17.981], [0.112, 4.092, 21.741], [9.178, 2.269, 19.895], [1.448, 9.368, 19.62], [1.588, 4.094, 23.128], [4.246, 9.344, 22.028], [5.685, 9.34, 23.556], [2.833, 0.601, 21.546], [5.466, 4.137, 15.117], [3.698, 5.013, 13.709], [8.699, 4.624, 16.079], [7.523, 6.869, 13.0], [2.08, 6.189, 15.509], [5.546, 7.608, 13.955], [10.369, 2.228, 13.539], [4.792, 7.773, 15.847], [7.204, 0.3, 15.905], [1.512, 2.496, 19.091], [4.258, 4.01, 18.039], [3.551, 8.417, 12.576], [9.27, 7.617, 17.972], [7.445, 5.179, 14.58], [9.681, 2.92, 15.75], [8.924, 0.107, 17.61], [6.475, 7.572, 17.84], [3.384, 0.289, 15.55], [6.429, 0.55, 18.139], [1.042, 8.807, 12.388]]}, "notes_on_the_results": {"known_limit": "Where our DFT code holds a lanthanide's 4f shell in the core, it uses pslibrary's PAW files with an added f projector. That projector was set by agreement with VASP, so a repeat in VASP isn't wholly independent. "}, "run_times": ["melt and quench of 2 cells with the learned potential PET-MAD, 64 runs (164 atoms): 2,229 to 6,141 s each on 4 vCPUs (AMD EPYC, Intel Xeon).", "r²SCAN relaxation in our DFT code, 128 runs (164 atoms): 141 to 1,591 s each on 16 vCPUs (AMD EPYC, Intel Xeon).", "HSE06 single point in our DFT code, 4 runs (164 atoms): 401 to 1,098 s each on 16 vCPUs (AMD EPYC, Intel Xeon)."]}